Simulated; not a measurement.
{"compound": "Fe2(CO)6(Se2)", "formula": "C6Fe2O6Se2", "g_per_mol": 437.7, "ligands_with_charges_guessed_from_their_bond_lengths": {"CO": "[C-]#[O+], bound by 1 C", "Se2": "[Se]=[Se], bound by 2 Se to 2 metal atoms"}, "crystal": "The start is a measured structure (Campana et al., 1979, Inorganic Chemistry 18 3060; COD 4343750). As it's used here, it's in P-1 and is made of molecules, with 2 C6Fe2O6Se2 in a primitive cell.", "method": "Plane-wave PAW DFT in VASP 6.6.1, at 520 eV, without spin–orbit coupling. rev-vdW-DF2 relaxed the crystal, with its cell and in its starting symmetry unless a mode at Γ proved clearly unstable, and the free molecule. r²SCAN-D4, r²SCAN+rVV10 and, in all but the dearest crystals, PBE0-D4 are single points on those structures. The compound is taken to stay this crystal and to evaporate whole: melting, other crystal forms, the loss of a ligand and decomposition weren't calculated, so a value doesn't show that it can be sublimed. Each molecule is in a cube that keeps it over 9 Å from its images, with a dipole correction. The crystal's k-mesh is 3×2×2 for its energies, in a primitive cell of 6.6×7.6×11.7 Å. PBE0's exact exchange is cut off at 7 Å in both phases. No larger or smaller molecule was tried in the vapour. Every method shares rev-vdW-DF2's harmonic vibrations. The crystal has no thermal expansion or disorder, which overstates the entropy of sublimation and the pressure. The gas is ideal, with one conformer and any mirror image. Above its melting point the real pressure is the liquid's, which is lower. The vibrations come from finite differences, of 0.007 Å in the gas and 0.007 Å in the crystal, in a cell of 96 atoms at one k-point, with Phonopy and no dipole–dipole correction. Imaginary modes count as real, and none as under 8 cm⁻¹.", "known_errors": ["In a check against measurements, rev-vdW-DF2 met our marks for enthalpies and temperatures, but missed our mark for changes between like compounds. They're mostly halides, carbonyls, cyclopentadienyls and β-diketonates, with no amide or alkoxide. Some vibrations, single points and gases' shapes were redone after its first scores.", "On 69 measured crystals the enthalpy's mean error was 13% in rev-vdW-DF2, 13% in r²SCAN-D4, 19% in r²SCAN+rVV10 and 11% in PBE0-D4, with biases of +8%, +3%, +17% and +3%. Part of that is the measurements', as two of one compound differ by 13% on average, in the 39 that have several. In rev-vdW-DF2 the change between 92 like pairs was off by 14 kJ/mol (81% of its mean size), with the right sign in 40 of the 53 changes of 10 kJ/mol or more.", "On 29, the kelvins at which a measured pressure is reached were off by 8%, 12%, 8% and 12%, in that order of methods, and the pressures by a mean 1.0, 1.6, 1.0 and 1.7 powers of ten. For the 16 metal-organics, hypothetical packings included, log10 of the calculated pressure over the measured one averaged +1.2, +1.9, +0.1 and +2.4, and 9 M(acac)3's entropies of sublimation were 12 to 20% too high, which r²SCAN+rVV10's high enthalpies offset.", "Hypothetical packings were off by 24% in 25 enthalpies and 15% in 6 temperatures, in rev-vdW-DF2. The worst temperature, ZrBr4's, was off by -44%.", "A second DFT program, our DFT code, repeated 44 early crystals' static energies on the same structures. It differed by a mean 1.5% in r²SCAN+rVV10, but was always lower in rev-vdW-DF2: by 4 to 7% for compounds with carbon, and by up to 18% for halides.", "In small crystals, 680 eV (six tested) or finer grids (five) moved the static energies by 0.6% at most. Another 3 Å on the least vacuum and the mesh's least repeat (eleven) moved them by up to 0.3%, or 2% in SbI3. A larger cell for the vibrations moved six crystals' entropies by up to 1.6%, and their lowest optical modes by up to 7%, but in 39 whose first cell had forces of over 0.04 eV/Å it moved the entropy by up to 6%, and in 17 of those a low mode by 10 to 58%. ", "For a random 30 early molecules of over 35 atoms, a longer search of the gas's shapes, from another seed, gained at most 0.6 kJ/mol (0.3% of the static energy). "], "spin": {"net_unpaired_electrons": "0", "about": "The lowest that was found in r²SCAN, for the molecule in its starting shape. It's held in both phases, with the crystal's molecules parallel. The others may differ in a metal's own spin, and so needn't be a ladder of couplings.", "others_in_kJ_per_mol_above_it": {"2": 178, "4": 375, "6": 586, "8": 918, "10": 1223}}, "sublimation": [{"change": "Fe2(CO)6(Se2), crystal → Fe2(CO)6(Se2), gas", "static_energy_kJ_per_mol": {"rev-vdW-DF2": 91.0, "r²SCAN-D4": 91.1, "r²SCAN+rVV10": 101.7, "PBE0-D4": 94.6, "range": "10.7 kJ/mol, 11% of their mean size"}, "enthalpy_at_298_K_kJ_per_mol": {"rev-vdW-DF2": 86.4, "r²SCAN-D4": 86.4, "r²SCAN+rVV10": 97.0, "PBE0-D4": 90.0, "range": "10.6 kJ/mol, 12% of their mean size"}, "entropy_at_298_K_and_1_bar_J_per_mol_K": 217, "zero_point_change_kJ_per_mol": -2.8}], "vapour_pressure_over_the_crystal": {"°C": [0, 25, 50, 100], "log10_Pa": {"r²SCAN+rVV10": [-2.2, -0.7, 0.6, 2.7], "PBE0-D4": [-0.9, 0.5, 1.8, 3.7]}, "K_at_which_it_is_133_Pa_(1_Torr)": {"rev-vdW-DF2": 318, "r²SCAN-D4": 318, "r²SCAN+rVV10": 358, "PBE0-D4": 331, "range": "40 K, 12% of their mean size"}}, "parts_of_the_first_static_energy_kJ_per_mol": {"parting_the_rigid_molecules_in_rev-vdW-DF2": 92.6, "their_relaxing_in_the_gas_in_rev-vdW-DF2": -1.6, "the_D4_term_of_r²SCAN-D4": 57.6, "the_D4_term_of_PBE0-D4": 107.1}, "in_rev-vdW-DF2": {"mean_bonds_Å": {"measured": {"Fe–C": 1.79, "Fe–Se": 2.363, "Fe to Fe (bridged, and perhaps no bond)": 2.575}, "relaxed_crystal": {"Fe–C": 1.763, "Fe–Se": 2.378, "Fe to Fe (bridged, and perhaps no bond)": 2.575}, "gas": {"Fe–C": 1.765, "Fe–Se": 2.378, "Fe to Fe (bridged, and perhaps no bond)": 2.575}}, "crystal": {"density_g_per_cm3": 2.642, "short_contacts_between_molecules_Å": {"Se···O": 2.93, "O···C": 3.09, "Se···C": 3.53, "Fe···O": 3.97}, "lowest_optical_modes_at_Γ_cm-1": "22 26 43 45 48 49 57 59 61 68 69 72", "space_group": "P-1", "hall_symbol": "-P 1", "cell_Å_and_degrees": [6.562, 7.592, 11.687, 85.75, 75.152, 77.949], "fractional_sites": "Se 0.7330 0.2729 0.5819; Se 0.9985 0.3658 0.6480; Fe 0.7937 0.1696 0.7704; Fe 0.6353 0.5007 0.7282; O 0.8809 0.2206 0.9981; O 0.3927 0.0404 0.8667; O 0.0729 0.8165 0.7142; O 0.1911 0.4615 0.8294; O 0.6778 0.6588 0.9393; O 0.5668 0.8412 0.5946; C 0.8462 0.2009 0.9079; C 0.5516 0.0933 0.8304; C 0.9640 0.9575 0.7369; C 0.3678 0.4786 0.7896; C 0.6630 0.5938 0.8556; C 0.5955 0.7042 0.6457"}, "gas": {"Fe2(CO)6(Se2)": {"search": "The learned potential OrbMol-v2 relaxed 32 shaken starts, with any groups turned, and no other isomer tried. DFT relaxed the shape that it has in the crystal's start, and the potential's lowest. They ended within 0.3 kJ/mol.", "ligand_atoms_at_bonding_distance": "Fe has 3 C and 2 Se (×2)", "dipole_D": 2.84, "symmetry_within_0.3_Å": {"symmetry_number": 2}, "lowest_modes_cm-1": "20 48 64 66 74 85 87 90 90 93 96 99", "structure_Å": "Se -0.802 -0.830 -1.336; Se 0.792 0.855 -1.325; Fe 0.936 -0.888 0.286; Fe -0.934 0.882 0.310; O 2.712 0.380 2.231; O -0.243 -2.744 2.211; O 2.896 -2.734 -0.878; O -2.696 -0.423 2.242; O 0.259 2.701 2.262; O -2.902 2.750 -0.805; C 2.000 -0.116 1.459; C 0.218 -2.000 1.447; C 2.115 -1.998 -0.436; C -1.989 0.088 1.475; C -0.207 1.971 1.487; C -2.118 2.006 -0.382"}}}, "run_times": ["r²SCAN single point on a molecule, to choose its spin, in VASP, 7 runs (16 atoms): 82 to 293 s each on 16 vCPUs (AMD EPYC).", "rev-vdW-DF2 relaxation of a crystal and its cell in VASP (32 atoms): 1,197 s on 16 vCPUs (AMD EPYC).", "rev-vdW-DF2 force constants of a crystal by finite differences in VASP (96 atoms): 6,376 s on 16 vCPUs (AMD EPYC).", "phonons and free energies from the force constants, in Phonopy (32 atoms): 4 s on 4 vCPUs (AMD EPYC).", "single points on a crystal, up to r²SCAN+rVV10, in VASP (32 atoms): 383 s on 16 vCPUs (AMD EPYC).", "single points on a crystal, up to PBE0, in VASP (32 atoms): 10,664 s on 16 vCPUs (AMD EPYC).", "rev-vdW-DF2 single point on a molecule in its crystal's shape, in VASP (16 atoms): 97 s on 16 vCPUs (AMD EPYC).", "a search of a molecule's shapes, with the learned potential OrbMol-v2 (16 atoms): 33 s on 8 vCPUs (AMD EPYC).", "rev-vdW-DF2 relaxation of a molecule in VASP, 2 runs (16 atoms): 804 to 1,230 s each on 16 vCPUs (AMD EPYC, Intel Xeon).", "rev-vdW-DF2 force constants of a molecule by finite differences in VASP (16 atoms): 1,297 s on 16 vCPUs (AMD EPYC).", "single points on a molecule, up to r²SCAN+rVV10, in VASP (16 atoms): 402 s on 16 vCPUs (AMD EPYC).", "single points on a molecule, up to PBE0, in VASP (16 atoms): 215 s on 16 vCPUs (AMD EPYC)."]}